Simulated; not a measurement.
{"formula": "C16H22N8O", "space_group": "C2", "property": "Bader charges", "method": {"name": "r²SCAN+rVV10, with Bader's analysis of the density", "program": "our DFT code", "known_error": "In our tests on over 100 crystals, our DFT code's and VASP's mean charges of an element differed by 0.01 e in the median, and by about 0.3 e at most, in perchlorates, where our DFT code's match a calculation with all the electrons."}, "notes": ["Sites are numbered by element in the order of the structure's list, and are given only where an element's atoms differ by 0.05 e or more.", "A Bader charge is not an oxidation state: in a salt it's usually smaller, and in an alloy it also counts how the atoms share the space.", "Our own script averages the atoms' charges, and gives any maximum of the density on a bond between two like atoms of a non-metal or metalloid to those atoms.", "The remaining notes are on the crystal's structure and ground state.", "In a crystal of molecules, the gap in r²SCAN+rVV10 was typically 35 to 45% narrower than by G₀W₀ in our tests."], "structure": {"cell": {"a": 16.031, "b": 7.576, "c": 7.992, "beta": 118.37}, "sites": [["C", "4c", 0.0947, 0, 0.7516], ["C", "4c", 0.1253, 0.7228, 0.2393], ["C", "4c", 0.1561, 0.5115, 0.8335], ["C", "4c", 0.1705, 0.6738, 0.4439], ["C", "4c", 0.176, 0.0305, 0.946], ["C", "4c", 0.2322, 0.4858, 0.0151], ["C", "4c", 0.2279, 0.1211, 0.2525], ["C", "4c", 0.2336, 0.1858, 0.4208], ["H", "4c", 0.0131, 0.5235, 0.65], ["H", "4c", 0.0441, 0.4212, 0.8664], ["H", "4c", 0.0551, 0.2114, 0.0348], ["H", "4c", 0.0426, 0.1059, 0.7131], ["H", "4c", 0.0589, 0.8759, 0.7483], ["H", "4c", 0.0795, 0.6167, 0.1509], ["H", "4c", 0.082, 0.8416, 0.2107], ["H", "4c", 0.1186, 0.99, 0.6449], ["H", "4c", 0.1789, 0.7489, 0.1955], ["H", "4c", 0.1757, 0.2346, 0.4407], ["H", "4c", 0.2184, 0.4355, 0.1261], ["O", "2a", 0, 0.292, 0], ["N", "4c", 0.0653, 0.4793, 0.7775], ["N", "4c", 0.1171, 0.6082, 0.5176], ["N", "4c", 0.1556, 0.0989, 0.0766], ["N", "4c", 0.1798, 0.5771, 0.7025]], "relaxed_in": "r²SCAN+rVV10", "starting_structure": "a measured one from the Crystallography Open Database"}, "values": {"mean_charges_e": {"C": 0.38, "H": 0.18, "O": -1.31, "N": -1.1}, "charges_of_unlike_sites_e": {"C1": -0.02, "C2": 0.0, "C3": 1.06, "C4": 0.51, "C5": 0.58, "C6": 0.0, "C7": 0.92, "C8": -0.03, "H1": 0.51, "H2": 0.51, "H3": 0.62, "H4": 0.04, "H5": 0.05, "H6": 0.04, "H7": 0.05, "H8": 0.03, "H9": 0.03, "H10": 0.08, "H11": 0.08, "N1": -1.35, "N2": -0.76, "N3": -1.34, "N4": -0.96}, "mean_basin_volumes_Å3": {"C": 9.6, "H": 5.8, "O": 20.1, "N": 14.1}}, "ground_state": {"method": "r²SCAN+rVV10", "program": "our DFT code", "energy_above_hull_meV_per_atom": 156, "magnetic_order": "none"}, "notes_on_the_results": {"notes": ["The basins leave out 3% of the cell, where the density is under 0.001 electrons per bohr³.", "The remaining notes are on the crystal's structure and ground state.", "Its volume ends 6% smaller than in the measured structure from which it began. The calculation leaves out thermal and zero-point expansion."]}, "run_times": {"this_property": ["Our DFT code, r²SCAN+rVV10 single point with Bader charges (47 atoms, 96 k-points): 31 s on 16 vCPUs (AMD EPYC)."]}}